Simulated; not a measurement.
{"film": "amorphous Zr₂Al₂O₇", "gas": "H₂", "method": "Plane-wave PAW DFT in VASP 6.6.1, at Γ, in fixed periodic cells with one neutral molecule or atom of the gas. The learned potential PET-MAD-S 1.6, with D3, proposed the sites and paths, and chose the optimiser's steps. Any structure here was then relaxed on r²SCAN+rVV10's own forces, with a cutoff of 400 eV and VASP's standard PAW datasets for most non-metals. Those settings also gave the vibrations, and leave multiple bonds such as N₂'s about 1% too long. Energies are single points at those structures, with more accurate datasets and a cutoff of 600 eV, in r²SCAN+rVV10, rev-vdW-DF2, PBE0-D3(BJ) and r²SCAN. The last lacks long-range dispersion, and any of them may prefer another site or path than the first's. Spin is assumed to be absent. Energies have no zero-point or thermal term, unless they say so.", "cells": "The film is modelled by 6 periodic cells, with no surface, which were chosen from 8 for a low energy and a wide gap. First the learned potential PET-MAD-S 1.6 quenched them from the melt at a median of about 60 K/ps, with springs to keep hot anions from pairing. r²SCAN, in an earlier build of our DFT code, then aged each by keeping whichever of over 100 local disturbances lowered it, and r²SCAN+rVV10 relaxed it to zero stress. This case tried 5 of them, with their atoms relaxed again in VASP.", "check_against_measurements": "This case has no verdict of its own. r²SCAN+rVV10's medians, with zero-point energy, were compared with measurements by marks that were set beforehand. For He, Ne, H₂, O₂, Ar and N₂ in plain, melt-quenched amorphous SiO₂ they're 0.07 eV from silica glass's heats of solution on average, and five bind too strongly. That passes the mark of 0.1 eV, but is 64% of their mean size, so it shows little more than that they're small. SiO₂ of ordinary density that was built by bond switching does the same.", "known_errors": "These are in r²SCAN+rVV10, with percentages of the values' mean size. A case's cells scatter by 0.12 eV (33%) on average, as a standard deviation, so a median of five is itself rough. In cells of 22 films, nearly all of light elements, eight k-points, relaxing at the final settings, or single points in a second code (our DFT code) each moved the value by at most 0.006 eV (under 2%) on average, as did eight copies of the cell with one molecule, in the learned potential. A harder search from another seed found a site more than 0.05 eV lower in 1 of 30 cells, by 0.38 eV (57% of that one).", "film_alone": {"atoms_in_a_cell": {"Al": 20, "O": 70, "Zr": 20}, "density_g_per_cm3": 4.66, "median_gap_at_Γ_eV": {"r²SCAN+rVV10": 3.95, "rev-vdW-DF2": 3.5, "PBE0-D3(BJ)": 5.84, "r²SCAN": 3.97}}, "definitions": "A cell's energy of solution is that of moving one molecule or atom from the vacuum to the lowest site found in that cell, and is negative where it binds. The gas has to stay whole, with no new covalent bond, though it may bind to a metal's ion, and H₂O, NH₃, HF and H₂ to any cation. The potential relaxed it from dozens of starts in each cell, and r²SCAN+rVV10 from the lowest few of those. A real film also has rare sites that cells so small lack, which could hold the first of a gas more tightly. The gas's vibrations are harmonic, with the film held. One whose force constant is negative or under 0.05 eV/Å² is listed as soft, and is raised to that wherever it's used. The film's strain energy is that of its atoms as they stand, with the gas taken away, minus the relaxed film's. Two of the film's atoms count as bonded up to 0.33 Å beyond their covalent radii's sum, but not a metal to a metal, Si or Ge, nor two cations that only share an edge. A bond is listed as broken or made only if their distance also changes by more than 0.5 Å.", "cells_with_a_value": 5, "doubts": ["Some of these results are doubtful; see the notes after them."], "free_gas_in_r²SCAN+rVV10": {"bonds_Å": [0.742], "wavenumbers_per_cm": [4400]}, "median_energy_of_solution_eV": {"r²SCAN+rVV10": 0.12, "rev-vdW-DF2": 0.21, "PBE0-D3(BJ)": 0.05, "r²SCAN": 0.25}, "methods_with_dispersion_agree": {"on_the_sign": true, "spread_eV": 0.16, "as_a_percent_of_r²SCAN+rVV10's": 133}, "r²SCAN+rVV10's_median_with_the_gas's_zero-point_energy_eV": 0.31, "by_cell": {"cell 1": {"energy_above_the_free_gas_eV": {"r²SCAN+rVV10": 0.36, "rev-vdW-DF2": 0.46, "PBE0-D3(BJ)": 0.27, "r²SCAN": 0.49}, "r²SCAN+rVV10": {"zero-point_energy_above_the_free_gas's_eV": 0.2, "gas's_wavenumbers_per_cm": [530, 570, 660, 720, 1100, 4040], "gas's_bonds_Å": [0.763], "nearest_contacts_Å": "H···O 1.94, H···O 2.15, H···O 2.30, H···O 2.40, H···O 2.43, H···Zr 2.43", "gas's_Bader_charge": -0.03, "from_its_centre_to_the_untouched_film's_nearest_atom_Å": 2.08, "film's_largest_move_Å": "O 0.22", "film's_strain_energy_eV": 0.12, "film's_bonds_changed": "none", "gas's_atoms_from_its_centre_Å": "H 0.17 -0.27 0.21; H -0.17 0.27 -0.21", "film's_atoms_within_4_Å_of_that_centre": "O 0.96 -2.02 0.52; O -2.25 0.77 -0.02; Zr -1.49 0.44 1.84; Zr 2.09 0.55 -1.07; O 1.36 2.14 0.07; O 0.42 1.02 -2.30; O 0.37 0.38 2.50; O 2.60 0.06 0.92; O -1.45 -0.83 -2.24; O 1.38 -1.19 -2.12; Zr -0.10 -2.55 -1.21; O -1.86 -1.51 1.70; Al -2.45 0.64 -1.76; Al 0.03 -0.40 -3.27; Zr 1.91 1.79 2.05; Al 2.65 -1.78 1.27; Zr -0.09 -2.99 2.08; O -1.22 -3.49 0.32; O -1.89 2.04 -2.66; Al -0.13 2.56 -2.93; O -2.46 2.27 1.99; Al 0.72 3.84 0.00"}}, "cell 2": {"energy_above_the_free_gas_eV": {"r²SCAN+rVV10": 0.57, "rev-vdW-DF2": 0.67, "PBE0-D3(BJ)": 0.43, "r²SCAN": 0.7}, "r²SCAN+rVV10": {"zero-point_energy_above_the_free_gas's_eV": 0.18, "gas's_wavenumbers_per_cm": [360, 480, 650, 700, 960, 4200], "gas's_bonds_Å": [0.754], "nearest_contacts_Å": "H···Al 2.09, H···O 2.12, H···O 2.20, H···O 2.33, H···O 2.34, H···O 2.40", "gas's_Bader_charge": -0.03, "from_its_centre_to_the_untouched_film's_nearest_atom_Å": 1.21, "film's_largest_move_Å": "Al 1.67", "film's_strain_energy_eV": 0.39, "part_of_that_which_stays_once_the_film_is_relaxed_without_the_gas_eV": 0.28, "film's_bonds_changed": {"broken": {"Al–O": 2, "Zr–O": 3}, "made": {"Al–O": 3, "Zr–O": 2}}, "gas's_atoms_from_its_centre_Å": "H -0.01 -0.01 -0.38; H 0.01 0.01 0.38", "film's_atoms_within_4_Å_of_that_centre": "Al 1.92 -0.74 -0.03; O 1.40 -0.89 1.70; O -0.05 2.33 -0.51; O -0.90 -2.25 -0.48; O 2.10 0.53 -1.21; O -0.43 1.19 2.17; Al -2.26 -1.10 -0.46; O -2.06 0.18 -1.62; O -2.66 -0.32 1.05; O 1.74 -2.02 -1.30; Al 1.38 2.17 -1.52; O 2.48 1.28 1.66; O 0.27 1.58 -2.84; Al 0.17 -2.62 -1.95; Al -1.85 0.23 2.74; Zr -0.94 2.96 1.24; Zr -1.68 2.21 -1.88; O -1.18 -1.46 2.91; O -2.48 2.48 0.05; O -0.78 -1.56 -3.05; Zr 0.63 -2.44 2.66; O 3.58 -1.20 0.56; O 1.62 -3.38 1.03; Al 3.15 -0.43 2.34; Zr 1.33 1.80 3.28; Al -2.09 -0.34 -3.36"}}, "cell 3": {"energy_above_the_free_gas_eV": {"r²SCAN+rVV10": 0.02, "rev-vdW-DF2": 0.1, "PBE0-D3(BJ)": -0.04, "r²SCAN": 0.15}, "r²SCAN+rVV10": {"zero-point_energy_above_the_free_gas's_eV": 0.13, "gas's_wavenumbers_per_cm": [290, 340, 470, 550, 630, 4270], "gas's_bonds_Å": [0.751], "nearest_contacts_Å": "H···O 2.24, H···O 2.41, H···O 2.56, H···O 2.61, H···O 2.63, H···Al 2.64", "gas's_Bader_charge": -0.01, "from_its_centre_to_the_untouched_film's_nearest_atom_Å": 2.57, "film's_largest_move_Å": "O 0.06", "film's_strain_energy_eV": 0.02, "film's_bonds_changed": "none", "gas's_atoms_from_its_centre_Å": "H 0.02 -0.26 0.27; H -0.02 0.26 -0.27", "film's_atoms_within_4_Å_of_that_centre": "O 0.26 -2.39 0.91; O -1.16 -1.68 -1.65; O -1.45 0.77 2.10; O 1.47 0.75 -2.10; O 1.82 1.84 0.65; Al -2.45 -0.52 -1.00; Zr 2.83 0.31 -0.47; O 2.50 -0.93 1.16; O -1.06 2.67 -0.56; O -1.77 0.56 -2.32; Al 0.55 2.92 0.15; O -2.46 -1.63 0.55; Al -2.43 -0.72 2.03; Zr -0.07 -0.29 -3.25; O -3.23 0.84 -0.05; Zr -2.28 2.35 1.04; O 2.83 -1.59 -1.35; Zr -1.02 -3.38 -0.38; Zr 2.22 -2.86 0.17; O 1.15 0.51 3.48; Al -0.58 0.58 3.70; O -1.32 -1.42 3.26; O 0.92 -3.55 -1.27; O -0.15 3.51 1.68; Al 2.43 -0.76 2.95"}}, "cell 4": {"energy_above_the_free_gas_eV": {"r²SCAN+rVV10": 0.11, "rev-vdW-DF2": 0.21, "PBE0-D3(BJ)": 0.04, "r²SCAN": 0.24}, "r²SCAN+rVV10": {"zero-point_energy_above_the_free_gas's_eV": 0.15, "gas's_wavenumbers_per_cm": [360, 400, 540, 600, 710, 4220], "gas's_bonds_Å": [0.752], "nearest_contacts_Å": "H···O 2.11, H···O 2.35, H···O 2.57, H···O 2.58, H···O 2.58, H···Zr 2.58", "gas's_Bader_charge": -0.02, "from_its_centre_to_the_untouched_film's_nearest_atom_Å": 2.38, "film's_largest_move_Å": "O 0.07", "film's_strain_energy_eV": 0.04, "film's_bonds_changed": "none", "gas's_atoms_from_its_centre_Å": "H -0.24 -0.21 0.19; H 0.24 0.21 -0.19", "film's_atoms_within_4_Å_of_that_centre": "O -0.26 -1.76 1.62; O -0.47 2.43 0.13; Zr 1.50 -2.09 -0.12; O -0.08 -2.16 -1.50; O 2.43 -0.63 0.94; O -1.39 0.00 -2.37; O 1.90 -0.74 -1.93; O -1.94 0.35 2.03; Al 0.22 -0.77 -2.75; Zr -1.12 1.98 -1.79; O 2.25 1.88 -0.77; O 0.68 1.09 -2.82; O 1.33 0.81 2.69; O -2.78 1.53 -0.51; Zr 2.37 1.83 1.20; Al -2.11 -1.53 2.18; Zr -2.18 2.29 1.38; Al 2.40 1.01 -2.28; Al 2.18 -0.77 2.71; O -2.66 -2.34 0.63; Zr -0.52 0.67 3.71; Al -1.44 -3.17 -1.87; O -0.74 2.62 2.92"}}, "cell 5": {"energy_above_the_free_gas_eV": {"r²SCAN+rVV10": 0.12, "rev-vdW-DF2": 0.2, "PBE0-D3(BJ)": 0.05, "r²SCAN": 0.25}, "r²SCAN+rVV10": {"zero-point_energy_above_the_free_gas's_eV": 0.18, "gas's_wavenumbers_per_cm": [460, 580, 660, 730, 860, 4090], "gas's_bonds_Å": [0.761], "nearest_contacts_Å": "H···O 2.01, H···O 2.23, H···Zr 2.33, H···O 2.40, H···Al 2.49, H···O 2.50", "gas's_Bader_charge": -0.01, "from_its_centre_to_the_untouched_film's_nearest_atom_Å": 2.26, "film's_largest_move_Å": "O 0.10", "film's_strain_energy_eV": 0.06, "film's_bonds_changed": "none", "gas's_atoms_from_its_centre_Å": "H 0.31 -0.10 -0.20; H -0.31 0.10 0.20", "film's_atoms_within_4_Å_of_that_centre": "Zr 0.55 2.23 -0.20; O 0.92 -1.49 -1.52; O 1.81 1.19 1.16; O -2.51 -0.11 0.49; Al -0.67 -1.19 -2.22; O 1.47 -1.40 1.72; O -1.42 0.46 -2.24; O -1.48 2.28 -0.10; O -0.51 0.43 2.69; Al -2.44 1.05 -0.86; Al 1.24 0.13 2.57; O 1.68 1.70 -1.76; O -1.80 -2.13 -1.28; Al -2.16 0.54 2.12; O -0.22 -3.10 0.69; Zr 1.81 -2.77 0.23; O 0.05 3.01 1.84; Al -2.96 -1.96 0.13; O 3.68 0.17 -0.72; Al 3.58 0.76 0.96; O -2.49 -2.13 1.93; Al 2.35 -1.80 -2.53"}}}, "notes_on_the_results": {"doubts": ["The gas broke up or bonded to the film in 69 of the learned potential's 1496 relaxations to a site. Those runs are left out. Many starts force it into tight places, so that share isn't a likelihood. Such a reaction could hold it more tightly, or carry it through in another form."]}, "run_times": ["r²SCAN+rVV10 relaxation and vibrations of the free gas, in VASP (2 atoms): 198 s on 16 vCPUs (AMD EPYC).", "single points in r²SCAN+rVV10, then rev-vdW-DF2, then r²SCAN, then PBE0-D3(BJ), in VASP, 16 runs (2 to 112 atoms): 162 to 3,998 s each on 16 vCPUs (AMD EPYC, Intel Xeon).", "r²SCAN+rVV10 relaxation of the film alone, in VASP, 11 runs (110 atoms): 166 to 1,157 s each on 16 vCPUs (AMD EPYC, Intel Xeon).", "the search for sites and paths with the learned potential PET-MAD-S 1.6, 5 runs (112 atoms): 8,153 to 10,714 s each on 16 vCPUs (AMD EPYC, Intel Xeon).", "r²SCAN+rVV10 relaxation of the gas at a site, in VASP, 16 runs (112 atoms): 152 to 423 s each on 16 vCPUs (AMD EPYC, Intel Xeon).", "r²SCAN+rVV10 search for the saddle at a top, in VASP, 36 runs (112 atoms): 310 to 2,557 s each on 16 vCPUs (AMD EPYC, Intel Xeon).", "r²SCAN+rVV10 relaxations from both sides of the highest top, in VASP, 5 runs (112 atoms): 870 to 3,282 s each on 16 vCPUs (AMD EPYC, Intel Xeon).", "single points in r²SCAN+rVV10, in VASP, 10 runs (110 atoms): 288 to 497 s each on 16 vCPUs (AMD EPYC, Intel Xeon).", "r²SCAN+rVV10 vibrations of the gas in the held film, in VASP, 10 runs (112 atoms): 624 to 1,533 s each on 16 vCPUs (AMD EPYC, Intel Xeon)."]}